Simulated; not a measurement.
{"formula": "K2YF5", "space_group": "Pnma", "property": "relaxed structure and formation energy", "method": {"name": "r²SCAN", "program": "dft", "known_error": "On oxides and halides in our tests, it missed measured formation enthalpies by 0.07 eV per atom and volumes by 1% on average. Its competing phases and elements may have used any of our builds. Put on one zero, their energies agreed within 0.13 meV per atom in nine of ten, but about one magnetic run in fifty ended in another state."}, "notes": ["A learned potential took the relaxation's first steps, and DFT finished it. No distortion of lower symmetry was looked for, except any that an order of spins or orbitals brings, so the crystal may be unstable against one.", "The hull is built from a list of measured and predicted phases of these elements, in the same method. Most of those were relaxed by a learned potential and then loosely by DFT, which in a few left the potential's cell as it was.", "In our tests the cohesive energies of 22 transition metals missed by 0.4 eV per atom on average, and a compound carries its elements' errors in proportion.", "A label such as F1 counts that element's sites, in the structure's order.", "The formation energy is relative to bcc K, hcp Y (ferromagnetic in r²SCAN, unlike the real metal; the moments lower that metal by about 40 meV per Y atom) and F₂ molecules.", "Our list of phases has no other structure of this formula, so none was compared.", "The gap of a halide in r²SCAN is typically 25 to 35% too narrow, by our tests."], "structure": {"cell": {"a": 10.723, "b": 7.244, "c": 6.563}, "sites": [["K", "8d", 0.1709, 0.0035, 0.0359], ["Y", "4c", 0.003, 0.25, 0.5652], ["F", "4c", 0.0122, 0.25, 0.8978], ["F", "4c", 0.1683, 0.25, 0.3705], ["F", "4c", 0.3063, 0.25, 0.8383], ["F", "8d", 0.0761, 0.5351, 0.649]], "relaxed_in": "r²SCAN", "before_relaxation": {"source": "a measured one from the Crystallography Open Database", "space_group": "Pnma", "cell": {"a": 10.8, "b": 7.271, "c": 6.601}, "sites": [["K", "8d", 0.1699, 0.0062, 0.0331], ["Y", "4c", 0.0036, 0.25, 0.5646], ["F", "4c", 0.0103, 0.25, 0.9053], ["F", "4c", 0.1749, 0.25, 0.3696], ["F", "4c", 0.3035, 0.25, 0.8373], ["F", "8d", 0.073, 0.5383, 0.657]]}}, "values": {"formation_energy_eV_per_atom": -3.769, "energy_above_hull_meV_per_atom": 0, "cohesive_energy_eV_per_atom": 5.05, "band_gap_eV": 7.9, "gap_is_direct": true, "least_direct_gap_eV": 7.9, "density_g_per_cm3": 3.41, "volume_Å3_per_atom": 15.93, "magnetic_order": "none", "dimensions_of_bonding": 3, "is_polar": false, "nearest_neighbours_Å": {"Y–F": 2.18, "K–F": 2.63}, "neighbours": {"K": "9 F (8 at 2.63 to 2.83 and 1 at 3.37 Å)", "Y": "7 F at 2.18 to 2.28 Å", "F1": "1 Y at 2.19 Å and 4 K (2 at 2.63 and 2 at 2.72 Å)", "F2": "1 Y at 2.18 Å and 4 K (2 at 2.74 and 2 at 2.83 Å)", "F3": "1 Y at 2.20 Å and 4 K (2 at 2.64 and 2 at 2.71 Å)", "F4": "2 Y at 2.26 and 2.28 Å (110° apart) and 3 K (1 at 2.75, 1 at 2.82 and 1 at 3.37 Å)"}, "shortest_distances_of_other_pairs_Å": {"K–K": 3.57, "K–Y": 3.7, "Y–Y": 3.72}, "lowest_mixture_of_other_formulas": [{"formula": "KYF4", "space_group": "Pnma", "share_of_atoms": 0.75, "formation_energy_eV_per_atom": -4.022, "structure_is_by_analogy": true}, {"formula": "KF", "space_group": "Fm-3m", "share_of_atoms": 0.25, "formation_energy_eV_per_atom": -2.929, "structure_is_from": "the Materials Project"}], "energy_above_that_mixture_meV_per_atom": -20}, "measured": ["Measured at 293 K: a = 10.800 Å, b = 7.271 Å and c = 6.601 Å (Dabachi et al., Dalton Transactions, 2018; COD 7048254). The relaxed volume is 1.6% smaller. In the measured cell, the relaxed fractional coordinates put every atom within 0.08 Å of its measured place.", "Measured on K2YF5 (Pnma): density 3.1 g/cm³ (Pr-doped).", "Measured: volume 16.20 Å³/atom (293 K, diffraction)."], "notes_on_the_results": {"notes": ["Through its 7 F, Y shares edges with 2 Y. That count leaves out K.", "The relaxed crystal is itself among the listed phases, one from the Materials Project, and the Materials Project or the COD lists a sample in its space group.", "No moments survive from a start with parallel spins.", "The band gap is direct, at Γ."]}, "run_times": {"relaxation_and_ground_state": ["The learned potential PET-MAD, first guess at the structure, which DFT may not use (32 atoms): 11 s on 4 vCPUs (AMD EPYC).", "r²SCAN single point, 2 runs (32 atoms): 14 s (90 k-points) and 15 s (24 k-points, spin-polarised) on 16 vCPUs (AMD EPYC).", "r²SCAN relaxation (32 atoms, 24 k-points, 5 steps): 12 s on 16 vCPUs (AMD EPYC).", "r²SCAN single point with band energies (32 atoms, 24 k-points, bands at 44 k-points): 16 s on 16 vCPUs (AMD EPYC).", "r²SCAN single point with band energies (32 atoms, 24 k-points, bands at 4 k-points): 18 s on 4 vCPUs (AMD EPYC).", "Together these used 17 vCPU-minutes."]}}